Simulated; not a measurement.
{"formula": "CaLa9Sn2", "space_group": "P4/mmm", "property": "magnetic moments under pressure", "method": {"name": "r²SCAN, from cells of slightly less and more volume with the shape and atoms relaxed, at 0 K", "program": "dft", "known_error": "In our tests of r²SCAN on three strongly magnetic metals, the net moment's fall with pressure was within 12% of the measured one in two of them, but three times too small in YFe₂, and in 29 crystals whose d ln m/d ln V was 1 or more, another meta-GGA found no magnetic order in half, and typically differed by a factor of two in the rest."}, "notes": ["The values leave out spin–orbit coupling.", "The remaining notes are on the crystal's structure and ground state.", "r²SCAN can give a metal moments that are too large, or that the real one lacks, and can choose the wrong order."], "values": {"log_moment_slope_with_log_volume": 5.34, "hydrostatic_bulk_modulus_GPa": 31.6}, "structure": {"cell": {"a": 5.113, "c": 15.798}, "sites": [["Ca", "1a", 0, 0, 0], ["La", "1c", 0.5, 0.5, 0], ["La", "2e", 0, 0.5, 0.5], ["La", "2h", 0.5, 0.5, 0.3396], ["La", "4i", 0, 0.5, 0.1854], ["Sn", "2g", 0, 0, 0.3414]], "relaxed_in": "r²SCAN", "starting_structure": "a calculated one from the Alexandria database"}, "ground_state": {"method": "r²SCAN", "program": "dft", "energy_above_hull_meV_per_atom": 52, "magnetic_order": "antiferromagnetic"}, "notes_on_the_results": {"notes": ["With 2% less and more volume (steps of 0.02 in ln V), and the shape and atoms relaxed, in the same magnetic order, the pressure changes by +0.65 and −0.61 GPa, which is a bulk modulus of 31.6 GPa. Each 1% of volume changes a by 0.33% and c by 0.34%.", "The integral of the spin density's size, which is 0.36 μB per atom, changes by −11.43% when squeezed and by +9.94% when stretched, so d ln m/d ln V is 5.34."]}, "run_times": {"this_property": ["r²SCAN relaxation in a fixed cell, 5 runs (24 atoms, 100 k-points, spin-polarised): from 78 s (1 step) to 4.6 min (4 steps) on 16 vCPUs (Intel Xeon), summing to 15 min."]}}